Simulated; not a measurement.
{"material": "Pt(111) on LiNbO₃(11−20) (lithium niobate structure)", "family": "metal films on oxides and halides", "design": {"metal": "Pt(111)", "substrate": "LiNbO3(11-20)"}, "interface": "Pt(111) on LiNbO₃(11−20) (lithium niobate structure)", "metal_structure": "fcc", "model": "A clean film on a clean face, at 0 K. It is strained to a common cell with at least six of its atoms to a layer, and never to a smaller one or a multiple of that, even where the two lattices match, so it usually meets the face at many different sites. The work of adhesion is the work to part them, or twice the metal's surface energy if that is less. The contact angle follows from it by the Young–Dupré equation.", "method": "r²SCAN+rVV10 with PAW at 450 eV, in the DFT code. The learned potential PET-MAD searched for the face's reconstruction and the film's placing, and DFT relaxed the lowest that it found, with the ceramic's lower half held and the film's outer layers rigid. There is no dipole correction. Each material's crystal and surface energy, and an insulator's band edges, were calculated once beforehand, and aren't among this design's timed runs.", "check_against_measurements": {"summary": "The work of adhesion was compared with published wetting, mostly read at second hand (Harding 1970, Ogino 1973, Li 1992, Gladkikh 2015, and others). Nearly all is of liquid drops, whose works were divided by 0.78, the median ratio of the liquids' measured tensions to the calculated surface energies. On 46 pairs, changes were 0.73 J/m² off, against 0.84 for predicting none, but changes of substrate alone were no better than predicting none, and Fe, Co and Ni on silica came out about 1 J/m² too low. So the least change is supported only for a change of metal. A single contact angle, fitted to all pairs, does better, at 0.60. Pairs that reacted in the laboratory were left out, though some are allowed here, such as Ti on MgO. The angle was not scored, and the height and the barrier are unchecked. Three pairs that were found later, on Y₂O₃ and BaTiO₃, were missed by 0.4 to 0.6 J/m², and leave those figures nearly as they are. Only 16 of the listed crystals were compared, so the rest are unchecked, as are films of Sb, Bi and compounds.", "properties": {"work of adhesion": {"bar": "missed, with an error in a change of 0.73 J/m² where at most 0.45 was allowed, and 73% of signs right where 80% were needed", "least_change_taken_as_resolved": "0.8 J/m²"}}, "failed": {"a work of adhesion's change between two substrates": "an error in a change of 0.68 J/m², against a bar of 0.45 and 0.60 for predicting no change"}}, "warnings": ["There is no Hubbard U, and no spin unless the metal is a magnet, so electrons that pass to the oxide's cations are poorly described."], "work_of_adhesion_J_per_m2": 1.23, "work_to_part_J_per_m2": 1.23, "work_to_part_before_sides_relax_J_per_m2": 2.0, "work_to_part_by_PET_MAD_J_per_m2": 0.77, "contact_angle_degrees": 114, "metal_surface_energy_J_per_m2": 2.1, "ceramic_surface_energy_mean_of_both_faces_J_per_m2": 1.41, "first_layer_above_highest_ceramic_atom_angstrom": 1.97, "first_layer_to_nearest_ceramic_atom": {"Pt–O": {"least_angstrom": 2.03, "mean_angstrom": 2.67}, "Pt–Li": {"least_angstrom": 2.94, "mean_angstrom": 3.32}, "Pt–Nb": {"least_angstrom": 2.59, "mean_angstrom": 3.37}}, "in_the_top_angstrom_of_a_cell_of_the_bare_face": "3 O, 2 Li and 2 Nb", "area_angstrom2": 40.9, "film_principal_strains": [0.0637, -0.0401], "angle_as_laid_between_film_shortest_in_plane_bond_and_face_shortest_repeat_degrees": 0.0, "k_mesh": [5, 4, 1], "electron_barrier_with_HSE06_edges_eV": 1.58, "ceramic_HSE06_gap_on_its_mesh_eV": 5.07, "barrier_range_over_the_middle_atoms_eV": 0.92, "barrier_definition": "The bulk's HSE06 conduction edge, lined up on the electrostatic potential at the slab's middle atoms, less the slab's r²SCAN+rVV10 Fermi level. The range is the span of those atoms' line-ups. That span is between single sites of a thin, relaxed slab, and isn't the mean's error. In 173 test designs the innermost atoms alone moved the mean by at most about 0.25 eV.", "bulk_HSE06_and_r2SCAN_edges_seconds_on_16_CPUs": 8, "crystals": ["LiNbO₃ is indexed in R3c, with a = 5.114 Å, c = 13.845 Å, as DFT relaxed it. It started from the Crystallography Open Database's entry 2101175, which PET-MAD relaxed first."], "structure_relaxed_by_PET_MAD": {"cell_angstrom": [[0.515, 5.455, 0.0], [-7.495, 0.0, 0.0], [0.0, 0.0, 29.183]], "elements": ["O", "O", "O", "Li", "Li", "Nb", "Nb", "O", "O", "O", "O", "O", "O", "Li", "Li", "Nb", "Nb", "O", "O", "O", "O", "O", "O", "Li", "Li", "Nb", "Nb", "O", "O", "O", "O", "O", "O", "Li", "Li", "Nb", "Nb", "O", "O", "O", "Pt", "Pt", "Pt", "Pt", "Pt", "Pt", "Pt", "Pt", "Pt", "Pt", "Pt", "Pt", "Pt", "Pt", "Pt", "Pt", "Pt", "Pt", "Pt", "Pt", "Pt", "Pt", "Pt", "Pt"], "positions_angstrom": [[-4.633, 1.416, 5.5], [-1.121, 5.094, 5.59], [-6.816, 3.083, 5.725], [-7.357, 0.466, 6.167], [-3.502, 0.106, 6.216], [-1.088, 3.549, 6.498], [-5.017, 2.871, 6.416], [-3.074, 3.46, 6.51], [-5.31, 4.953, 7.259], [-0.881, 1.581, 7.388], [-0.586, 4.25, 8.132], [-5.418, 2.232, 8.112], [-3.365, 0.577, 8.302], [-3.597, 2.664, 9.195], [-7.146, 2.773, 9.07], [-5.379, 0.254, 8.887], [-1.577, 0.672, 8.903], [-7.087, 0.601, 9.646], [-1.732, 2.273, 9.888], [-4.318, 4.294, 9.973], [-4.606, 1.571, 10.587], [-1.496, 5.003, 10.657], [-6.828, 3.336, 10.927], [-7.368, 0.088, 11.459], [-3.33, 5.448, 11.458], [-1.313, 3.376, 11.582], [-5.094, 3.028, 11.63], [-3.094, 3.32, 12.207], [-5.213, 5.013, 12.452], [-0.825, 1.51, 12.459], [-0.618, 4.252, 13.194], [-5.508, 2.269, 13.287], [-3.359, 0.663, 13.538], [-3.355, 2.747, 14.092], [-7.206, 2.933, 14.322], [-5.279, 0.281, 14.123], [-1.508, 0.624, 13.963], [-7.082, 0.499, 14.795], [-1.61, 2.27, 14.903], [-4.276, 4.147, 14.9], [-4.399, 1.336, 16.818], [-4.096, 4.054, 16.947], [-6.703, 3.19, 17.032], [-1.844, 2.361, 16.934], [-6.461, 5.905, 16.927], [-1.549, 5.094, 16.816], [-2.794, 1.048, 19.172], [-2.524, 3.776, 19.166], [-5.078, 2.85, 19.201], [-7.698, 1.955, 19.218], [-4.868, 5.591, 19.178], [-7.46, 4.701, 19.189], [-1.178, 0.706, 21.416], [-0.92, 3.433, 21.416], [-3.504, 2.524, 21.416], [-6.089, 1.615, 21.416], [-3.247, 5.251, 21.416], [-5.831, 4.342, 21.416], [-4.452, 1.312, 23.683], [-4.194, 4.039, 23.683], [-6.778, 3.13, 23.683], [-1.868, 2.221, 23.683], [-6.521, 5.857, 23.683], [-1.61, 4.948, 23.683]]}, "structure_relaxed_by_DFT": {"cell_angstrom": [[0.515, 5.455, 0.0], [-7.495, 0.0, 0.0], [0.0, 0.0, 29.183]], "elements": ["O", "O", "O", "Li", "Li", "Nb", "Nb", "O", "O", "O", "O", "O", "O", "Li", "Li", "Nb", "Nb", "O", "O", "O", "O", "O", "O", "Li", "Li", "Nb", "Nb", "O", "O", "O", "O", "O", "O", "Li", "Li", "Nb", "Nb", "O", "O", "O", "Pt", "Pt", "Pt", "Pt", "Pt", "Pt", "Pt", "Pt", "Pt", "Pt", "Pt", "Pt", "Pt", "Pt", "Pt", "Pt", "Pt", "Pt", "Pt", "Pt", "Pt", "Pt", "Pt", "Pt"], "positions_angstrom": [[-4.633, 1.416, 5.5], [-1.121, 5.094, 5.59], [-6.816, 3.083, 5.725], [-7.357, 0.466, 6.167], [-3.502, 0.106, 6.216], [-1.088, 3.549, 6.498], [-5.017, 2.871, 6.416], [-3.074, 3.46, 6.51], [-5.31, 4.953, 7.259], [-0.881, 1.581, 7.388], [-0.586, 4.25, 8.132], [-5.418, 2.232, 8.112], [-3.365, 0.577, 8.302], [-3.597, 2.664, 9.195], [-7.146, 2.773, 9.07], [-5.379, 0.254, 8.887], [-1.577, 0.672, 8.903], [-7.087, 0.601, 9.646], [-1.732, 2.273, 9.888], [-4.318, 4.294, 9.973], [-4.589, 1.581, 10.562], [-1.434, 5.013, 10.616], [-6.83, 3.299, 10.897], [-7.577, 0.164, 11.505], [-3.179, 5.502, 11.426], [-1.316, 3.321, 11.624], [-5.096, 3.071, 11.552], [-3.114, 3.416, 12.176], [-5.306, 5.071, 12.354], [-0.864, 1.65, 12.548], [-0.605, 4.394, 13.138], [-5.458, 2.353, 13.258], [-3.386, 0.684, 13.463], [-3.456, 2.836, 14.056], [-7.323, 2.829, 14.151], [-5.33, 0.371, 13.948], [-1.616, 0.584, 14.169], [-7.065, 0.722, 14.733], [-1.715, 2.405, 14.805], [-4.356, 4.297, 14.859], [-4.387, 1.517, 16.816], [-4.064, 4.236, 16.869], [-6.692, 3.38, 16.97], [-1.831, 2.553, 16.834], [-6.429, 6.091, 16.864], [-1.51, 5.268, 16.613], [-2.79, 1.183, 19.07], [-2.518, 3.933, 19.059], [-5.083, 2.988, 19.111], [-7.722, 2.106, 19.114], [-4.879, 5.723, 19.101], [-7.481, 4.859, 19.086], [-1.205, 0.83, 21.301], [-0.948, 3.557, 21.301], [-3.532, 2.648, 21.301], [-6.116, 1.739, 21.301], [-3.274, 5.376, 21.301], [-5.858, 4.466, 21.301], [-4.479, 1.436, 23.568], [-4.222, 4.163, 23.568], [-6.806, 3.254, 23.568], [-1.895, 2.345, 23.568], [-6.548, 5.982, 23.568], [-1.637, 5.072, 23.568]]}, "run_times": ["search of a film's placings with PET-MAD (64 atoms): 74 s on 16 vCPUs (AMD EPYC).", "r²SCAN+rVV10 relaxation of a slab, 5 runs (24 to 64 atoms): 24 to 437 s each on 16 vCPUs (AMD EPYC, Intel Xeon).", "r²SCAN+rVV10 levels of a slab (64 atoms): 74 s on 16 vCPUs (AMD EPYC)."]}